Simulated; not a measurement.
{"formula": "Na2VAs2", "space_group": "Ibam", "property": "orbital make-up of the electronic states", "method": {"name": "r²SCAN, with Löwdin's projections of the states", "program": "our DFT code", "known_error": "In our tests on 61 crystals, our DFT code and VASP agreed within 0.05 eV on a centre and 1 point on a share nine times in ten, but another choice of orbitals often changes a share by 10 to 60% of itself, and typically moves a centre by 0.1 eV, or by 0.3 for an early metal's d and 0.7 for a metal's p."}, "notes": ["Our DFT code projects the states on free atoms' orbitals, made orthogonal by Löwdin's method, and our own script averages over energy, so counts and shares are approximate.", "A shell's centre is the mean energy of the middle 80% of its filled states, over all its element's atoms, and its marks are the means around their 10% and 90% points. Its count includes its share of the bonds, so a formally empty shell has one too.", "Energies are from the valence-band top, and states are counted down to −17 eV. A shell may have gaps between its marks, so its centre is a mean and needn't be a level. Weight in a distant band can pull a mark far out, and the centre too.", "The shares of the highest filled and the lowest empty state are means over any states that are degenerate with them. Those within 0.3 eV can differ, since a flatter band nearby can outweigh that state.", "The rest of the states lies in shells that aren't named, such as most elements' outer s, or in no orbital, as between the atoms. Most metals' empty p shells aren't projected on, so their neighbours' counts and shares take in part of that weight.", "The remaining notes are on the crystal's structure and ground state.", "r²SCAN can choose the wrong magnetic order, or give one to a crystal that really has none."], "caution": "The crystal's structure or ground state is in some doubt; see the notes after the results.", "structure": {"cell": {"a": 6.486, "b": 12.392, "c": 5.985}, "sites": [["Na", "8j", 0.1678, 0.3485, 0], ["V", "4a", 0, 0, 0.25], ["As", "8j", 0.2065, 0.1056, 0]], "relaxed_in": "r²SCAN", "starting_structure": "a calculated one from the Alexandria database"}, "values": {"filled_shells": {"V 3d": {"electrons_per_atom": 3.8, "centre_eV": -1.62, "lower_mark_eV": -3.9, "upper_mark_eV": -0.5}, "As 4s": {"electrons_per_atom": 1.7, "centre_eV": -10.12, "lower_mark_eV": -10.7, "upper_mark_eV": -8.9}, "As 4p": {"electrons_per_atom": 4.1, "centre_eV": -1.99, "lower_mark_eV": -3.2, "upper_mark_eV": -1.0}}, "shares_within_0.3_eV_of_the_valence_band_top_percent": {"V 3d": 56, "As 4p": 42, "the rest": 3}, "shares_within_0.3_eV_of_the_conduction_band_bottom_percent": {"As 4p": 77, "V 3d": 19, "the rest": 4}, "shares_of_the_highest_filled_state_percent": {"V 3d": 98, "the rest": 2}, "shares_of_the_lowest_empty_state_percent": {"As 4p": 94, "V 3d": 2, "the rest": 4}}, "ground_state": {"method": "r²SCAN", "program": "our DFT code", "energy_above_hull_meV_per_atom": 0, "magnetic_order": "antiferromagnetic"}, "notes_on_the_results": {"notes": ["The remaining notes are on the crystal's structure and ground state.", "Calculated moments can open a gap as narrow as this crystal's in one that is really a metal, as r²SCAN's do in TaSe₂, though a real gap may also be wider."]}, "run_times": {"this_property": ["Our DFT code, r²SCAN single point with density of states (20 atoms, 6×6×6 k-mesh, 11×11×11 k-mesh for the density of states, spin-polarised): 4.7 min on 16 vCPUs (Intel Xeon)."]}}